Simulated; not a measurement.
{"formula": "Mg2ZnTe3", "space_group": "Cc", "property": "surface energy and band edges", "of": {"face": "(3 3 -1)", "terminations": ["Mg2ZnTe3, with Mg2ZnTe3 at 2.24 Å beneath it as cut", "Mg2ZnTe3, with Mg2ZnTe3 at 2.24 Å beneath it as cut"]}, "method": {"name": "r²SCAN+rVV10 on a slab, with HSE06 for the band edges that are marked so", "program": "dft", "known_error": "In our tests on ten faces, ionisation energies were on average 0.4 eV off in HSE06 and 0.8 in r²SCAN, and up to 1.1 and 1.7 too low (MgO), and seven faces' affinities 0.3 and 0.4 eV off on average, and up to 0.9 and 1.2; the surface energy is untested."}, "notes": ["The cut breaks 4.7 Mg–Te (2.78 to 2.80 Å) and 2.4 Zn–Te (2.65 Å) bonds per nm², for the two new faces together.", "The slab's two sides end in the same planes, but their atoms may lie differently, so its energy and stress are their means, and any pair of numbers has one for each.", "The slab is bare and stoichiometric. A learned potential (PET-OMat) chose its cut and starting positions, from which r²SCAN+rVV10 relaxed it, with its middle held. A reconstruction may have been missed.", "The remaining notes are on the crystal's structure and ground state.", "The gap in r²SCAN+rVV10 is typically 20 to 30% too narrow, by our tests.", "With spin–orbit coupling a gap in r²SCAN+rVV10 is usually too narrow, so it needn't be nearer the real one than the gap without."], "values": {"mean_surface_energy_J_per_m2": 0.45, "ionisation_energy_eV": [5.86, 5.87], "electron_affinity_eV": [3.25, 3.27], "ionisation_energy_hse06_eV": [6.1, 6.11], "electron_affinity_hse06_eV": [3.17, 3.18], "mean_tensile_surface_stress_averaged_over_directions_N_per_m": 0.2, "outer_atoms_move_out_from_slab_middle_A": [{"Te": 0.19, "Zn": -0.6, "Mg": -0.5}, {"Te": {"least": 0.13, "greatest": 0.25}, "Zn": -0.61, "Mg": -0.5}]}, "structure": {"cell": {"a": 7.737, "b": 13.444, "c": 7.714, "beta": 109.17}, "sites": [["Mg", "4a", 0, 0.0841, 0], ["Mg", "4a", 0.0006, 0.253, 0.5006], ["Zn", "4a", 0.0012, 0.4199, 0.0014], ["Te", "4a", 0.3633, 0.4159, 0.1189], ["Te", "4a", 0.3799, 0.2421, 0.6199], ["Te", "4a", 0.3824, 0.077, 0.1364]], "relaxed_in": "r²SCAN+rVV10", "starting_structure": "a calculated one from the Alexandria database", "slab": {"atoms": 96, "thickness_A": 17.9, "surface_cell": {"a": 7.76, "b": 21.86, "gamma": 90.2}}}, "ground_state": {"method": "r²SCAN+rVV10", "program": "dft", "energy_above_hull_meV_per_atom": 14, "magnetic_order": "none"}, "notes_on_the_results": {"notes": ["The values leave out spin–orbit coupling, which takes the crystal's gap from 2.60 to 2.35 eV, and can move both band edges."]}, "run_times": {"this_property": ["The learned potential PET-OMat, first guess at the structure, which DFT may not use (12 atoms): 13 s on 4 vCPUs (AMD EPYC).", "The learned potential PET-OMat, screening and relaxations of candidate slabs, 3 runs (at most 128 atoms): from 36 s (1 face) to 3.9 min (15 faces) on 16 vCPUs (Intel Xeon), summing to 5.2 min.", "r²SCAN+rVV10 relaxation in a fixed cell, 6 runs (cell with vacuum): from 26 s (24 atoms, 9 k-points, 4 steps) to 2.4 min (96 atoms, 4 k-points, 4 steps) on 16 vCPUs (AMD EPYC), summing to 7.2 min.", "r²SCAN+rVV10 single point, 10 runs (cell with vacuum): from 16 s (24 atoms, 9 k-points) to 78 s (96 atoms, 4 k-points) on 16 vCPUs (AMD EPYC), summing to 7.3 min.", "r²SCAN+rVV10 single point, 4 runs: from 19 s (12 atoms, 33 k-points) to 30 s (24 atoms, 4 k-points, cell with vacuum) on 4 vCPUs (AMD EPYC), summing to 94 s.", "r²SCAN+rVV10 single point with band energies, 3 runs (cell with vacuum): from 50 s (36 atoms, 9 k-points, bands at 20 k-points) to 4.9 min (96 atoms, 4 k-points, bands at 12 k-points) on 16 vCPUs (AMD EPYC), summing to 9.6 min.", "r²SCAN+rVV10 single point with band energies (12 atoms, 3×3×3 k-mesh, bands at 1 k-point): 12 s on 4 vCPUs (AMD EPYC).", "HSE06 single point with band energies (12 atoms, 3×3×3 k-mesh, bands at 3 k-points): 56 s on 16 vCPUs (Intel Xeon).", "HSE06 single point, 3 runs (cell with vacuum): from 38 s (24 atoms, 4 k-points) to 2.3 min (60 atoms, 2 k-points) on 16 vCPUs (AMD EPYC), summing to 4.1 min.", "Together these used 9.3 vCPU-hours.", "These runs were for 3 cuts of its faces together."]}}